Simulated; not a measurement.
{"formula": "Ca7SeCl12", "space_group": "R-3", "property": "band gap", "method": {"name": "HSE06, without phonons or spin–orbit coupling, but for the values that name the coupling", "program": "dft", "known_error": "In our tests on crystals other than halides to which it gave 4 to 6 eV, HSE06 missed 14 measured band gaps by 0.4 eV on average, nearly always too narrow, and 28 edges of absorption by as much, either way."}, "notes": ["Coordinates of k are in the reciprocal axes of the conventional cell."], "structure": {"cell": {"a": 14.288, "c": 9.841}, "sites": [["Ca", "3a", 0, 0, 0], ["Ca", "18f", 0.0394, 0.1837, 0.3274], ["Se", "3b", 0, 0, 0.5], ["Cl", "18f", 0.032, 0.5831, 0.1561], ["Cl", "18f", 0.0384, 0.1657, 0.8293]], "relaxed_in": "r²SCAN+rVV10", "starting_structure": "a calculated one from the Alexandria database"}, "values": {"band_gap_eV": 5.77, "gap_type": "indirect, but nearly direct", "valence_top_at": "zone-boundary point k = (0.5, 0, 0.5)", "conduction_bottom_at": "zone-boundary point k = (0.5, 0.5, 0)", "least_direct_gap_eV": 5.8, "least_direct_gap_at": "zone-boundary point k = (0.5, 0.5, 0)", "band_gap_with_spin_orbit_eV": 5.69}, "ground_state": {"method": "r²SCAN+rVV10", "program": "dft", "energy_above_hull_meV_per_atom": 42, "band_gap_eV": 4.95, "magnetic_order": "none"}, "notes_on_the_results": {"notes": ["The gap with spin–orbit coupling is HSE06's, less the 0.08 eV that the coupling takes from the gap in r²SCAN on this structure."]}, "run_times": {"this_property": ["HSE06 single point with band energies (20 atoms, 3×3×3 k-mesh, bands at 3 k-points): 35 s on 16 vCPUs (AMD EPYC).", "r²SCAN single point (20 atoms, 3×3×3 k-mesh): 17 s on 4 vCPUs (Intel Xeon).", "r²SCAN single point (20 atoms, 80 k-points): 12 s on 16 vCPUs (Intel Xeon).", "r²SCAN single point with band energies, 2 runs (20 atoms, 3×3×3 k-mesh): 19 s (bands at 47 k-points) and 23 s (bands at 58 k-points) on 16 vCPUs (Intel Xeon).", "r²SCAN+SOC single point with band energies (20 atoms, 3×3×3 k-mesh, with a search for the band edges over many further k-points): 33 s on 16 vCPUs (Intel Xeon).", "Together these used 34 vCPU-minutes.", "Of these, the runs added for a study of the band edges with spin–orbit coupling (methods run: r²SCAN, r²SCAN+SOC) used 24 vCPU-minutes.", "A calculation may also rest on runs that weren't added for it."]}}